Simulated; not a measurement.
{"material": "LaScO₃/YScO₃ on SrSnO₃(001)", "family": "junctions of perovskite oxides", "design": {"substrate": "SrSnO3", "face": "001", "first": "LaScO3", "second": "YScO3"}, "junction": "LaScO₃/YScO₃ on SrSnO₃(001)", "structure": "perovskite", "substrate": "SrSnO₃", "face": "(001)", "method": {"program": "dft", "version": "0.2.0 for most permittivities and relaxations of superlattices", "settings": "PAW at 520 eV. Each layer is relaxed in r²SCAN as a strained bulk crystal. Its band edges are those of a dielectric-dependent hybrid, which is PBE0 with its share of exact exchange set once to the inverse of the layer's electronic permittivity in r²SCAN. r²SCAN adds the shifts from a finer k-mesh and from spin–orbit coupling. The potentials at the atoms of an r²SCAN superlattice line up the two layers, whose middles are held while the interfaces relax, and the barriers are the mean of its two interfaces'."}, "check_against_measurements": {"summary": "The barrier for holes was compared with five measured junctions (Schafranek et al., 2011; Treske et al., 2015; Baniecki et al., 2017; Kim et al., 2019; Hoffmann et al., 2026), which are too few for a verdict. Two of the five are photoemission values that their authors think 0.3 and 0.4 eV too small, and two more junctions were left out since laboratories disagree. Its mean error was 0.58 eV in a value, more than the measured values' mean size of 0.34 eV, and 0.43 eV in a change between two junctions, which beats predicting no change (0.73 eV) only through one of the five. Two barriers calculated as 1.1 eV were measured as 0.16 and 0.30 eV, and one calculated as −0.54 eV as 0.15 eV. HSE06, which hadn't been chosen beforehand, did better on the same five, with 0.37 eV in a value and 0.16 eV in a change. The barrier for electrons did worse than predicting no change, with a mean error of 1.2 eV on six junctions, whose values were derived from valence offsets and gaps, or from tunnelling fits that their authors call underestimates (Kim et al., 2017 and 2019; Cho et al., 2021). Alloys and the gaps are unchecked.", "properties": {"barrier for holes": {"bar": "missed, with too few cases, an error in a change of 0.43 eV, against a bar of 0.35 and 0.73 for predicting no change, and an error in a value of 0.58 eV, against a bar of 0.17", "least_change_taken_as_resolved": "0.75 eV"}}, "failed": {"barrier for electrons": "an error in a change of 0.83 eV, against a bar of 0.13 and 0.27 for predicting no change"}}, "warnings": "An alloy is one small ordered cell, the interfaces are undoped, and the atoms don't vibrate. Whether a layer could be grown, or would relax its strain, separate or take another structure, is untested. Each bulk layer keeps a centre of inversion, so a ferroelectric is calculated unpolarised. The superlattice's free planes can polarise. In five junctions with a titanate, barring their moves in the plane changed the r²SCAN line-up by up to 0.05 eV. Relaxed in the DFT code's r²SCAN, eleven alloys' lattice constants lay from 0.1% below to 0.8% above the interpolated ones, so an alloy's strains can be out by that much. Two B cations in equal amounts are in rock-salt order, whose gap may be far from a random alloy's. The layers share an AO plane at one interface and a BO₂ plane at the other, and the barriers are the mean of the two. Those planes leave no charge even where the cations' valences differ, so any electron gas is left out.", "definitions": "The barrier for electrons is the second layer's conduction edge less the first's, and that for holes is the first's valence edge less the second's. Of the four methods, the last is the result, and the only one that the check against measurements speaks of. The substrate only sets the lattice in the plane. Strain is positive under tension, against a lattice that in an alloy is interpolated linearly between calculated ones.", "barriers_from_the_first_layer_into_the_second_eV": {"r²SCAN": {"electrons": 0.285, "holes": -0.181}, "HSE06": {"electrons": 0.177, "holes": -0.184}, "dielectric-dependent hybrid": {"electrons": 0.245, "holes": -0.106}, "that hybrid with spin–orbit coupling": {"electrons": 0.237, "holes": -0.097}}, "calculated_alignment": "between straddling and staggered, as one barrier is under 0.1 eV", "layers": [{"material": "LaScO₃", "is_an_ordered_model_of_an_alloy": false, "strains_along_the_cell_vectors_in_the_plane_percent": [-0.17, -0.17], "principal_strains_in_the_plane_percent": [-0.17, -0.17], "strain_along_the_growth_percent": 0.03, "mean_bonds_A": {"Sc–O": 2.102}, "mean_B_O_B_angles_degrees": {"in the plane": 149.2, "across the plane": 147.8}, "electronic_permittivity_r2scan": 4.64, "share_of_exact_exchange": 0.216, "orbitals_of_the_edges_r2scan": {"valence": {"O 2p": 0.96, "La 5p": 0.011, "La 5d": 0.019, "La 4f": 0.006}, "conduction": {"O 2p": 0.022, "Sc 3d": 0.63, "La 5d": 0.1, "La 4f": 0.247}}, "gap_eV": {"r²SCAN": 4.442, "HSE06": 5.779, "dielectric-dependent hybrid": 6.176, "that hybrid with spin–orbit coupling": 6.173}, "structure_before_relaxing_A": {"symbols": ["O", "O", "O", "O", "O", "O", "O", "O", "O", "O", "O", "O", "Sc", "Sc", "Sc", "Sc", "La", "La", "La", "La"], "cell": [[5.723, 0.0, 0.0], [0.0, 5.723, 0.0], [0.0, 0.0, 8.115496]], "positions": [[1.287675, 1.573825, -0.202905], [4.149175, 1.287675, 0.202905], [1.573825, 4.435325, -0.202905], [4.435325, 4.149175, 0.202905], [0.286126, 0.0, 2.028874], [2.575374, 2.8615, 2.028874], [1.287675, 1.573825, 4.260653], [4.149175, 1.287675, 3.854844], [1.573825, 4.435325, 4.260653], [4.435325, 4.149175, 3.854844], [-0.286126, 0.0, 6.086622], [3.147626, 2.8615, 6.086622], [0.0, 0.0, 0.0], [2.8615, 2.8615, 0.0], [0.0, 0.0, 4.057748], [2.8615, 2.8615, 4.057748], [2.8615, 0.0, 2.028874], [0.0, 2.8615, 2.028874], [2.8615, 0.0, 6.086622], [0.0, 2.8615, 6.086622]]}, "structure_after_relaxing_A": {"symbols": ["O", "O", "O", "O", "O", "O", "O", "O", "O", "O", "O", "O", "Sc", "Sc", "Sc", "Sc", "La", "La", "La", "La"], "cell": [[5.723, 0.0, 0.0], [0.0, 5.723, 0.0], [0.0, 0.0, 8.109159]], "positions": [[1.178009, 1.689717, 7.68645], [4.039509, 1.171783, 0.422709], [1.683491, 4.551217, 7.68645], [4.544991, 4.033283, 0.422709], [0.559468, 0.171918, 2.02729], [2.302032, 3.033418, 2.02729], [1.178009, 1.689717, 4.477288], [4.039509, 1.171783, 3.631871], [1.683491, 4.551217, 4.477288], [4.544991, 4.033283, 3.631871], [5.163532, -0.171918, 6.081869], [3.420968, 2.689582, 6.081869], [0.0, 0.0, 0.0], [2.8615, 2.8615, 0.0], [-0.0, -0.0, 4.054579], [2.8615, 2.8615, 4.054579], [2.916551, -0.227477, 2.02729], [-0.055051, 2.634023, 2.02729], [2.806449, 0.227477, 6.081869], [0.055051, 3.088977, 6.081869]]}}, {"material": "YScO₃", "is_an_ordered_model_of_an_alloy": false, "strains_along_the_cell_vectors_in_the_plane_percent": [2.67, 2.67], "principal_strains_in_the_plane_percent": [2.67, 2.67], "strain_along_the_growth_percent": -2.1, "mean_bonds_A": {"Sc–O": 2.123}, "mean_B_O_B_angles_degrees": {"in the plane": 142.1, "across the plane": 134.9}, "electronic_permittivity_r2scan": 4.37, "share_of_exact_exchange": 0.229, "orbitals_of_the_edges_r2scan": {"valence": {"O 2p": 0.99, "Y 4d": 0.005}, "conduction": {"O 2p": 0.055, "Sc 3d": 0.79, "Y 4d": 0.154}}, "gap_eV": {"r²SCAN": 4.546, "HSE06": 5.772, "dielectric-dependent hybrid": 6.314, "that hybrid with spin–orbit coupling": 6.313}, "structure_before_relaxing_A": {"symbols": ["O", "O", "O", "O", "O", "O", "O", "O", "O", "O", "O", "O", "Sc", "Sc", "Sc", "Sc", "Y", "Y", "Y", "Y"], "cell": [[5.723, 0.0, 0.0], [0.0, 5.723, 0.0], [0.0, 0.0, 7.759209]], "positions": [[1.287675, 1.573825, -0.193976], [4.149175, 1.287675, 0.193976], [1.573825, 4.435325, -0.193976], [4.435325, 4.149175, 0.193976], [0.286156, 0.0, 1.939802], [2.575344, 2.8615, 1.939802], [1.287675, 1.573825, 4.073581], [4.149175, 1.287675, 3.685629], [1.573825, 4.435325, 4.073581], [4.435325, 4.149175, 3.685629], [-0.286156, 0.0, 5.819407], [3.147656, 2.8615, 5.819407], [0.0, 0.0, 0.0], [2.8615, 2.8615, 0.0], [0.0, 0.0, 3.879605], [2.8615, 2.8615, 3.879605], [2.8615, 0.0, 1.939802], [0.0, 2.8615, 1.939802], [2.8615, 0.0, 5.819407], [0.0, 2.8615, 5.819407]]}, "structure_after_relaxing_A": {"symbols": ["O", "O", "O", "O", "O", "O", "O", "O", "O", "O", "O", "O", "Sc", "Sc", "Sc", "Sc", "Y", "Y", "Y", "Y"], "cell": [[5.723, 0.0, 0.0], [0.0, 5.723, 0.0], [0.0, 0.0, 7.717355]], "positions": [[1.07723, 1.794154, 7.241901], [3.93873, 1.067346, 0.475454], [1.78427, 4.655654, 7.241901], [4.64577, 3.928846, 0.475454], [0.726033, 0.340093, 1.929339], [2.135467, 3.201593, 1.929339], [1.07723, 1.794154, 4.334132], [3.93873, 1.067346, 3.383224], [1.78427, 4.655654, 4.334132], [4.64577, 3.928846, 3.383224], [4.996967, -0.340093, 5.788016], [3.587533, 2.521407, 5.788016], [0.0, 0.0, 0.0], [2.8615, 2.8615, 0.0], [-0.0, -0.0, 3.858678], [2.8615, 2.8615, 3.858678], [2.89532, -0.312433, 1.929339], [-0.03382, 2.549067, 1.929339], [2.82768, 0.312433, 5.788016], [0.03382, 3.173933, 5.788016]]}}], "superlattice": {"thicknesses_A": {"LaScO₃": 22.3, "YScO₃": 25.1}, "atoms_held": [1, 3, 6, 8, 11, 14, 17, 20, 23, 26, 29, 31, 34, 36, 39, 42, 45, 48, 51, 53, 56, 59, 63, 66, 70, 73, 76, 79, 82, 85, 89, 92, 95, 98, 102, 105, 108, 111, 115, 118], "structure_before_relaxing_A": {"symbols": ["O", "O", "O", "O", "O", "O", "O", "O", "O", "O", "O", "O", "O", "O", "O", "O", "O", "O", "O", "O", "O", "O", "O", "O", "O", "O", "O", "O", "O", "O", "O", "O", "O", "Sc", "Sc", "Sc", "Sc", "Sc", "Sc", "Sc", "Sc", "Sc", "Sc", "Sc", "La", "La", "La", "La", "La", "La", "La", "La", "La", "La", "La", "O", "O", "O", "O", "O", "O", "O", "O", "O", "O", "O", "O", "O", "O", "O", "O", "O", "O", "O", "O", "O", "O", "O", "O", "O", "O", "O", "O", "O", "O", "O", "O", "O", "O", "O", "O", "O", "O", "O", "Sc", "Sc", "Sc", "Sc", "Sc", "Sc", "Sc", "Sc", "Sc", "Sc", "Sc", "Sc", "Sc", "Y", "Y", "Y", "Y", "Y", "Y", "Y", "Y", "Y", "Y", "Y", "Y", "Y"], "cell": [[5.723, 0.0, 0.0], [0.0, 5.723, 0.0], [0.0, 0.0, 47.381591]], "positions": [[1.178009, 1.689717, 46.958882], [1.178009, 1.689717, 7.68645], [1.178009, 1.689717, 15.795609], [4.039509, 1.171783, 8.531868], [4.039509, 1.171783, 16.641027], [1.683491, 4.551217, 46.958882], [1.683491, 4.551217, 7.68645], [1.683491, 4.551217, 15.795609], [4.544991, 4.033283, 8.531868], [4.544991, 4.033283, 16.641027], [0.559468, 0.171918, 2.02729], [0.559468, 0.171918, 10.136449], [0.559468, 0.171918, 18.245608], [2.302032, 3.033418, 2.02729], [2.302032, 3.033418, 10.136449], [2.302032, 3.033418, 18.245608], [1.178009, 1.689717, 4.477288], [1.178009, 1.689717, 12.586447], [1.178009, 1.689717, 20.695606], [4.039509, 1.171783, 3.631871], [4.039509, 1.171783, 11.74103], [4.039509, 1.171783, 19.850189], [1.683491, 4.551217, 4.477288], [1.683491, 4.551217, 12.586447], [1.683491, 4.551217, 20.695606], [4.544991, 4.033283, 3.631871], [4.544991, 4.033283, 11.74103], [4.544991, 4.033283, 19.850189], [5.163532, 5.551082, 6.081869], [5.163532, 5.551082, 14.191028], [3.420968, 2.689582, 6.081869], [3.420968, 2.689582, 14.191028], [3.420968, 2.689582, 22.300187], [0.0, 0.0, 0.0], [0.0, 0.0, 8.109159], [0.0, 0.0, 16.218318], [2.8615, 2.8615, 8.109159], [2.8615, 2.8615, 16.218318], [0.0, 0.0, 4.054579], [0.0, 0.0, 12.163738], [0.0, 0.0, 20.272897], [2.8615, 2.8615, 4.054579], [2.8615, 2.8615, 12.163738], [2.8615, 2.8615, 20.272897], [2.916551, 5.495523, 2.02729], [2.916551, 5.495523, 10.136449], [2.916551, 5.495523, 18.245608], [5.667949, 2.634023, 2.02729], [5.667949, 2.634023, 10.136449], [5.667949, 2.634023, 18.245608], [2.806449, 0.227477, 6.081869], [2.806449, 0.227477, 14.191028], [0.055051, 3.088977, 6.081869], [0.055051, 3.088977, 14.191028], [0.055051, 3.088977, 22.300187], [1.07723, 1.794154, 23.754072], [1.07723, 1.794154, 31.471427], [1.07723, 1.794154, 39.188782], [3.93873, 1.067346, 24.70498], [3.93873, 1.067346, 32.422335], [3.93873, 1.067346, 40.13969], [3.93873, 1.067346, 0.475454], [1.78427, 4.655654, 23.754072], [1.78427, 4.655654, 31.471427], [1.78427, 4.655654, 39.188782], [4.64577, 3.928846, 24.70498], [4.64577, 3.928846, 32.422335], [4.64577, 3.928846, 40.13969], [4.64577, 3.928846, 0.475454], [0.726033, 0.340093, 26.158865], [0.726033, 0.340093, 33.87622], [0.726033, 0.340093, 41.593575], [2.135467, 3.201593, 26.158865], [2.135467, 3.201593, 33.87622], [2.135467, 3.201593, 41.593575], [1.07723, 1.794154, 28.563658], [1.07723, 1.794154, 36.281013], [1.07723, 1.794154, 43.998368], [3.93873, 1.067346, 27.61275], [3.93873, 1.067346, 35.330105], [3.93873, 1.067346, 43.04746], [1.78427, 4.655654, 28.563658], [1.78427, 4.655654, 36.281013], [1.78427, 4.655654, 43.998368], [4.64577, 3.928846, 27.61275], [4.64577, 3.928846, 35.330105], [4.64577, 3.928846, 43.04746], [4.996967, 5.382907, 22.300187], [4.996967, 5.382907, 30.017542], [4.996967, 5.382907, 37.734897], [4.996967, 5.382907, 45.452252], [3.587533, 2.521407, 30.017542], [3.587533, 2.521407, 37.734897], [3.587533, 2.521407, 45.452252], [0.0, 0.0, 24.229526], [0.0, 0.0, 31.946881], [0.0, 0.0, 39.664236], [2.8615, 2.8615, 24.229526], [2.8615, 2.8615, 31.946881], [2.8615, 2.8615, 39.664236], [2.8615, 2.8615, -0.0], [0.0, 0.0, 28.088204], [0.0, 0.0, 35.805559], [0.0, 0.0, 43.522914], [2.8615, 2.8615, 28.088204], [2.8615, 2.8615, 35.805559], [2.8615, 2.8615, 43.522914], [2.89532, 5.410567, 26.158865], [2.89532, 5.410567, 33.87622], [2.89532, 5.410567, 41.593575], [5.68918, 2.549067, 26.158865], [5.68918, 2.549067, 33.87622], [5.68918, 2.549067, 41.593575], [2.82768, 0.312433, 22.300187], [2.82768, 0.312433, 30.017542], [2.82768, 0.312433, 37.734897], [2.82768, 0.312433, 45.452252], [0.03382, 3.173933, 30.017542], [0.03382, 3.173933, 37.734897], [0.03382, 3.173933, 45.452252]]}, "structure_after_relaxing_A": {"symbols": ["O", "O", "O", "O", "O", "O", "O", "O", "O", "O", "O", "O", "O", "O", "O", "O", "O", "O", "O", "O", "O", "O", "O", "O", "O", "O", "O", "O", "O", "O", "O", "O", "O", "Sc", "Sc", "Sc", "Sc", "Sc", "Sc", "Sc", "Sc", "Sc", "Sc", "Sc", "La", "La", "La", "La", "La", "La", "La", "La", "La", "La", "La", "O", "O", "O", "O", "O", "O", "O", "O", "O", "O", "O", "O", "O", "O", "O", "O", "O", "O", "O", "O", "O", "O", "O", "O", "O", "O", "O", "O", "O", "O", "O", "O", "O", "O", "O", "O", "O", "O", "O", "Sc", "Sc", "Sc", "Sc", "Sc", "Sc", "Sc", "Sc", "Sc", "Sc", "Sc", "Sc", "Sc", "Y", "Y", "Y", "Y", "Y", "Y", "Y", "Y", "Y", "Y", "Y", "Y", "Y"], "cell": [[5.723, 0.0, 0.0], [0.0, 5.723, 0.0], [0.0, 0.0, 47.381591]], "positions": [[1.132414, 1.746871, 46.903814], [1.178009, 1.689717, 7.68645], [1.178502, 1.689531, 15.802128], [4.039509, 1.171783, 8.531868], [4.040659, 1.17239, 16.636012], [1.729616, 4.608403, 46.903959], [1.683491, 4.551217, 7.68645], [1.679593, 4.546638, 15.7875], [4.544991, 4.033283, 8.531868], [4.545726, 4.032255, 16.630941], [0.552863, 0.173514, 2.018007], [0.559468, 0.171918, 10.136449], [0.565704, 0.163401, 18.246518], [2.309255, 3.035011, 2.017989], [2.302032, 3.033418, 10.136449], [2.308032, 3.049573, 18.252353], [1.180439, 1.684081, 4.475577], [1.178009, 1.689717, 12.586447], [1.225589, 1.669224, 20.702279], [4.037392, 1.165991, 3.64428], [4.039509, 1.171783, 11.74103], [4.063247, 1.17843, 19.815752], [1.681103, 4.545462, 4.475682], [1.683491, 4.551217, 12.586447], [1.760872, 4.615244, 20.747641], [4.547239, 4.027557, 3.644208], [4.544991, 4.033283, 11.74103], [4.602134, 4.00558, 19.844367], [5.164862, 5.549229, 6.083004], [5.163532, 5.551082, 14.191028], [3.419873, 2.687685, 6.083047], [3.420968, 2.689582, 14.191028], [3.461888, 2.546734, 22.259116], [-0.015426, 0.016613, -0.012301], [0.0, 0.0, 8.109159], [0.000946, -0.005192, 16.217123], [2.8615, 2.8615, 8.109159], [2.863219, 2.865077, 16.217547], [-0.002283, -0.003962, 4.056396], [0.0, 0.0, 12.163738], [0.003767, 0.006521, 20.281416], [2.863979, 2.857516, 4.056447], [2.8615, 2.8615, 12.163738], [2.88732, 2.876431, 20.273712], [2.90887, 5.487827, 2.040353], [2.916551, 5.495523, 10.136449], [2.919529, 5.504477, 18.253984], [5.676036, 2.626332, 2.04046], [5.667949, 2.634023, 10.136449], [5.674464, 2.621636, 18.21953], [2.807186, 0.226049, 6.082199], [2.806449, 0.227477, 14.191028], [0.054474, 3.087603, 6.082165], [0.055051, 3.088977, 14.191028], [0.057068, 3.108639, 22.243863], [1.195234, 1.698542, 23.755353], [1.07723, 1.794154, 31.471427], [1.07703, 1.795559, 39.188775], [4.037105, 1.131668, 24.758762], [3.93873, 1.067346, 32.422335], [3.935746, 1.064711, 40.132929], [3.980314, 1.11704, 0.433317], [1.821465, 4.657636, 23.743819], [1.78427, 4.655654, 31.471427], [1.784607, 4.657083, 39.188777], [4.658541, 3.946508, 24.703913], [4.64577, 3.928846, 32.422335], [4.648983, 3.92615, 40.132864], [4.604759, 3.978517, 0.433141], [0.743277, 0.331624, 26.169127], [0.726033, 0.340093, 33.87622], [0.72587, 0.344948, 41.59316], [2.12523, 3.210487, 26.154687], [2.135467, 3.201593, 33.87622], [2.135794, 3.206438, 41.593156], [1.055241, 1.803518, 28.553288], [1.07723, 1.794154, 36.281013], [1.087339, 1.791128, 44.011187], [3.930564, 1.065642, 27.62378], [3.93873, 1.067346, 35.330105], [3.939231, 1.074172, 43.035815], [1.769928, 4.649512, 28.581332], [1.78427, 4.655654, 36.281013], [1.774308, 4.652625, 44.011247], [4.62456, 3.936334, 27.605651], [4.64577, 3.928846, 35.330105], [4.645357, 3.935704, 43.035758], [5.006649, 5.532267, 22.261826], [4.994715, 5.379986, 30.019987], [4.996967, 5.382907, 37.734897], [4.983514, 5.387932, 45.442838], [3.579792, 2.522116, 30.016123], [3.587533, 2.521407, 37.734897], [3.601338, 2.526403, 45.442809], [0.022384, -0.010362, 24.232698], [0.0, 0.0, 31.946881], [-0.000444, 0.000821, 39.662872], [2.882292, 2.856913, 24.238796], [2.8615, 2.8615, 31.946881], [2.862083, 2.862312, 39.662882], [2.877395, 2.878109, -0.012311], [0.001703, -0.00689, 28.089979], [0.0, 0.0, 35.805559], [-0.009214, 0.002994, 43.522344], [2.844409, 2.867229, 28.086514], [2.8615, 2.8615, 35.805559], [2.870905, 2.86453, 43.522346], [2.914541, 5.421468, 26.141664], [2.89532, 5.410567, 33.87622], [2.892799, 5.414678, 41.588721], [5.66871, 2.533035, 26.185163], [5.68918, 2.549067, 33.87622], [5.691894, 2.553146, 41.588765], [2.780745, 0.319291, 22.234851], [2.832751, 0.310105, 30.017859], [2.82768, 0.312433, 37.734897], [2.805221, 0.320451, 45.460381], [0.029293, 3.173357, 30.024724], [0.03382, 3.173933, 37.734897], [0.056483, 3.181897, 45.460537]]}}, "run_times": ["r²SCAN relaxation of a strained layer in the DFT code, 4 runs (20 atoms): 24 to 56 s each on 16 vCPUs (AMD EPYC, Intel Xeon).", "r²SCAN bands and permittivity of a strained layer in the DFT code, 2 runs (20 atoms): 106 s each on 16 vCPUs (Intel Xeon).", "r²SCAN, HSE06, dielectric-dependent hybrid and spin–orbit levels of a strained layer in the DFT code, 2 runs (20 atoms): 213 to 295 s each on 16 vCPUs (Intel Xeon).", "r²SCAN relaxation of the superlattice (120 atoms): 336 s on 16 vCPUs (Intel Xeon)."]}